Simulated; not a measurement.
{"formula": "Ra2YMoO6", "space_group": "Immm", "property": "electric field gradients and quadrupole couplings", "method": {"name": "r²SCAN+U (U = 2.7 eV on Mo)", "program": "dft", "known_error": "In our tests on 74 crystals, none a known magnet or with a U, 83 quadrupole couplings lay typically 10% from the measured ones, but small ones can be far off, and in four salts with nearly degenerate d orbitals Fe's Mössbauer splittings were mostly 1.6 to 3 times too large."}, "notes": ["The gradients are for atoms at rest. Vzz is the tensor's principal value of largest size. A coupling is the size of eQVzz/h, for the isotope's tabulated quadrupole moment Q (Stone, IAEA, INDC(NDS)-0833, 2021). A site's number counts its element's sites in the structure's order.", "We haven't compared a gradient at Ra with measurement, so the known error doesn't cover it.", "The gradients are those of the magnetic state, whose order, uneven filling of the orbitals or slight distortion can give a site a gradient or an asymmetry that the structure's symmetry forbids. Where it makes a site's atoms differ, the largest is given. An NQR line leaves out the hyperfine field of that order, which would split it.", "The values leave out spin–orbit coupling.", "The remaining notes are on the crystal's structure and ground state.", "Nearly all the compounds of Ra from which the hull is built are copies of like elements' compounds, so a missing competing phase is likelier than usual.", "The gap in r²SCAN+U may be too narrow, but a U on Mo or W can also open a gap in a crystal that is really a metal.", "r²SCAN+U can choose the wrong magnetic order, or give one to a crystal that really has none.", "A U can give moments to a compound with one d electron that really has none, as it does the metal SrVO₃, and VO₂, whose ions really pair.", "With a U, an order of the d orbitals can distort a crystal far more than it really does."], "caution": "The crystal's structure or ground state is in some doubt; see the notes after the results.", "structure": {"cell": {"a": 5.958, "b": 6.021, "c": 8.546}, "sites": [["Ra", "4i", 0, 0, 0.2508], ["Y", "2b", 0, 0.5, 0.5], ["Mo", "2d", 0.5, 0, 0.5], ["O", "4j", 0.5, 0, 0.2631], ["O", "8n", 0.2306, 0.2648, 0]], "relaxed_in": "r²SCAN+U (U = 2.7 eV on Mo)", "starting_structure": "a guess, made by putting other elements into another crystal's structure, with its cell estimated from like compounds, by learned potentials and a fit to DFT's volumes"}, "values": {"sites": {"Ra": {"Vzz_1e21_V_per_m2": -6.5, "asymmetry": 0.33}, "Y": {"Vzz_1e21_V_per_m2": -1.67, "asymmetry": 0.49}, "Mo": {"Vzz_1e21_V_per_m2": 13.7, "asymmetry": 0.46, "isotope": "95Mo", "quadrupole_coupling_size_MHz": 7.26, "highest_NQR_line_MHz": 2.1}, "O1": {"Vzz_1e21_V_per_m2": -2.75, "asymmetry": 0.6, "Vzz_axis": "along a", "isotope": "17O", "quadrupole_coupling_size_MHz": 1.7, "highest_NQR_line_MHz": 0.481}, "O2": {"Vzz_1e21_V_per_m2": -1.42, "asymmetry": 0.75, "Vzz_axis": "at 90° to its shortest bond (to Mo)", "isotope": "17O", "quadrupole_coupling_size_MHz": 0.88, "highest_NQR_line_MHz": 0.243}}}, "ground_state": {"method": "r²SCAN+U", "program": "dft", "energy_above_hull_meV_per_atom": 0, "magnetic_order": "antiferromagnetic"}, "notes_on_the_results": {"notes": ["By Löwdin's projections, O1's p orbital along the axis of Vzz holds 1.71 electrons, and the two across it 1.64 each on average; O2's p orbital along the axis of Vzz holds 1.68 electrons, and the two across it 1.64 each on average. These counts move charge from anions to cations, so they compare only between sites with like neighbours, and to about 0.03 electron. In our tests an imbalance of under 0.2 electron followed the gradient poorly.", "The remaining notes are on the crystal's structure and ground state.", "The crystal's relaxation began in space group Fm-3m with 10 atoms in the primitive cell, and didn't keep that symmetry.", "The electrons with a U may settle in several states, and this is the lowest that a search found in this cell."]}, "run_times": {"this_property": ["r²SCAN+U single point with electric field gradients (20 atoms, 200 k-points, spin-polarised): 1.7 min on 16 vCPUs (Intel Xeon).", "r²SCAN+U single point (20 atoms, 200 k-points, spin-polarised): 1.8 min on 16 vCPUs (Intel Xeon).", "Together these used 55 vCPU-minutes."]}}